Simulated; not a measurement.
{"formula": "UPdCu4", "space_group": "F-43m", "property": "electric field gradients and quadrupole couplings", "method": {"name": "r²SCAN", "program": "our DFT code", "known_error": "In our tests on 74 crystals, none a known magnet or with a U, 83 quadrupole couplings lay typically 10% from the measured ones, but small ones can be far off, and in four salts with nearly degenerate d orbitals Fe's Mössbauer splittings were mostly 1.6 to 3 times too large."}, "notes": ["The gradients are for atoms at rest. Vzz is the tensor's principal value of largest size. A coupling is the size of eQVzz/h, for the isotope's tabulated quadrupole moment Q (Stone, IAEA, INDC(NDS)-0833, 2021).", "Spin–orbit coupling is left out, which can move the gradients at and beside U. In our tests it moved some heavy elements' by next to nothing, and Bi's in Bi₂Se₃ by over half.", "The gradient at Pd is what is left of large parts that cancel. In our repeats of gradients over 0.3 × 10²¹ V/m² that passed our other checks, our DFT code's and VASP's sizes differed by over a quarter at 3 of 36 sites of Pd and 12 of 55 of Pt.", "The gradients are those of the magnetic state, whose order, uneven filling of the orbitals or slight distortion can give a site a gradient or an asymmetry that the structure's symmetry forbids. Where it makes a site's atoms differ, the largest is given. An NQR line leaves out the hyperfine field of that order, which would split it.", "The remaining notes are on the crystal's structure and ground state.", "A partly filled 5f shell has several states in r²SCAN, and a calculation can end in one that is up to 0.1 eV per atom above the lowest, with another gap and another ranking of the magnetic orders. In our tests, r²SCAN's volumes for metals with moments on uranium ran from 4% too small to 7% too large.", "DFT can miss strong correlation in the 5f bands of uranium, so the real states at the Fermi level may be quite different.", "r²SCAN can give a metal moments that are too large, or that the real one lacks, and can choose the wrong order."], "caution": "Some of these results are doubtful; see the notes after them.", "structure": {"cell": {"a": 7.05}, "sites": [["U", "4a", 0, 0, 0], ["Pd", "4c", 0.25, 0.25, 0.25], ["Cu", "16e", 0.624, 0.624, 0.624]], "relaxed_in": "r²SCAN", "starting_structure": "a calculated one from the Materials Project"}, "values": {"sites": {"U": {"Vzz_1e21_V_per_m2": null}, "Pd": {"Vzz_1e21_V_per_m2": 0.46, "asymmetry": 0.91, "isotope": "105Pd", "quadrupole_coupling_size_MHz": 7.38, "highest_NQR_line_MHz": 1.98}, "Cu": {"Vzz_1e21_V_per_m2": -4.47, "asymmetry": 0.06, "Vzz_axis": "along ⟨111⟩", "isotope": "63Cu", "quadrupole_coupling_size_MHz": 23.8, "highest_NQR_line_MHz": 11.9}}}, "ground_state": {"method": "r²SCAN", "program": "our DFT code", "energy_above_hull_meV_per_atom": 5, "magnetic_order": "antiferromagnetic"}, "notes_on_the_results": {"notes": ["In 10²¹ V/m², Vzz comes out as +0.96 (asymmetry 0.00) at U. That isn't given as a value, since the f shell may be partly filled, and this calculation can't be relied on for which of its orbitals are filled.", "Among the atoms of Cu, Vzz lies along 4 different directions.", "By Löwdin's projections, Cu's d orbitals hold 9.70 electrons, and dxy + dx²−y² − (dxz + dyz)/2 − dz² is −0.01, with z along the axis of Vzz. These counts move charge from anions to cations, so they compare only between sites with like neighbours, and to about 0.03 electron. A positive imbalance makes Vzz more positive, but uneven p orbitals, which aren't counted, often outweigh it.", "At Pd, a coarser mesh of k-points may change the gradient by up to a quarter, or by 0.04 × 10²¹ V/m² where it is small.", "Where the asymmetry is near 1, Vzz's sign and axis say little.", "The remaining notes are on the crystal's structure and ground state.", "The ground state's moments on uranium are the spins alone, without the orbital moments that spin–orbit coupling brings. The real moments on uranium, and their order, may be quite different, and in many such metals they vanish."]}, "run_times": {"this_property": ["Our DFT code, r²SCAN single point with electric field gradients, 2 runs (24 atoms, spin-polarised): 1.7 min (245 k-points) and 3.9 min (600 k-points) on 16 vCPUs (AMD EPYC).", "Our DFT code, r²SCAN single point (24 atoms, 256 k-points, spin-polarised): 2.7 min on 16 vCPUs (AMD EPYC).", "Together these used 2.2 vCPU-hours."]}}